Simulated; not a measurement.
{"formula": "Rb2KNiF6", "space_group": "I4/mmm", "property": "effective masses", "method": {"name": "r²SCAN+U without spin–orbit coupling or phonons, as the bare bands' conductivity masses, averaged over each edge's carriers at 300 K", "program": "The DFT code and BoltzTraP2 26.3.1"}, "notes": ["A carrier's mass is the harmonic mean over directions.", "The distance to the next band is the least at one k-point, among the states within 0.1 eV of the edge.", "A density-of-states mass is that of one band with both spins which would hold as many carriers.", "The moments are held in their order, which a real crystal may have lost at 300 K. Another order, even of nearly the same energy, can halve or double a heavy mass.", "Values are capped at 50 mₑ. A heavier mass is only rough, and the interpolation's noise can make it far too light.", "These masses can depend strongly on the U, and with the same U two codes differed by a quarter in one of our tests. Real carriers in such a crystal may hop as small polarons, which are left out.", "Coordinates of k are in the reciprocal axes of the conventional cell.", "The remaining notes are on the crystal's structure and ground state.", "In our tests on five chlorides and bromides, the gap in r²SCAN with a U was up to 1.5 eV too narrow. We have tested no fluoride, whose gap may be several eV too narrow.", "r²SCAN+U can choose the wrong magnetic order, or give one to a crystal that really has none.", "With a U, an order of the d orbitals can distort a crystal far more than it really does."], "caution": "Some of these results are doubtful; see the notes after them.", "values": {"electron_mass_mₑ": 4.4, "electron_masses_by_direction_mₑ": {"in the ab plane": 7.8, "along c": 2.3}, "electron_density_of_states_mass_mₑ": 2.5, "effective_density_of_conduction_states_at_300_K_per_cm3": 1e+20, "conduction_bottom_at": "zone-boundary point k = (0, 0, 1)", "distance_to_the_next_conduction_band_of_its_spin_eV": 4.96, "distance_to_the_conduction_bottom_of_the_other_spin_eV": 1.4, "hole_mass_mₑ": 3.8, "hole_masses_by_direction_mₑ": {"in the ab plane": 2.6, "along c": "over 50"}, "hole_density_of_states_mass_mₑ": 8.0, "effective_density_of_valence_states_at_300_K_per_cm3": 5.7e+20, "valence_top_at": "zone-boundary point k = (0.5, 0, 0.5)", "distance_to_the_next_valence_band_of_its_spin_eV": 1.1, "distance_to_the_valence_top_of_the_other_spin_eV": 1.03}, "structure": {"cell": {"a": 6.234, "c": 8.538}, "sites": [["Rb", "4d", 0, 0.5, 0.25], ["K", "2a", 0, 0, 0], ["Ni", "2b", 0, 0, 0.5], ["F", "4e", 0, 0, 0.2912], ["F", "8h", 0.2823, 0.2823, 0]], "relaxed_in": "r²SCAN+U (U = 2.4 eV on Ni)", "starting_structure": "a calculated one from the Materials Project"}, "ground_state": {"method": "r²SCAN+U", "program": "dft", "energy_above_hull_meV_per_atom": 0, "magnetic_order": "ferromagnetic", "kind_of_order_is_decided_in_this_method": false}, "notes_on_the_results": {"notes": ["Holes, whose edge lies at the zone-boundary point k = (0.5, 0, 0.5): 2.56 mₑ in the ab plane and over 100000 along c, with a harmonic mean of 3.84. Their density-of-states mass, that of one band with both spins which would hold as many carriers as all their valleys do, is 7.99 mₑ. At the edge's own wavevector, the next band of its spin lies 1.23 eV lower. Among the states within 0.1 eV of the edge, that vertical distance falls to about 1.10 eV. The other spin's edge lies about 1.03 eV lower.", "The gap of these bands, 1.15 eV, is well under HSE06's, 2.96, but HSE06 can overstate the gaps of such compounds, so either may be the nearer.", "The remaining notes are on the crystal's structure and ground state.", "The crystal's relaxation began in space group Fm-3m with 10 atoms in the primitive cell, and didn't keep that symmetry.", "The magnetic order is undecided, since the lowest states are too close to rank with confidence."], "on_the_method": {"known_error": "We have no test on magnets or on bands as narrow as its electrons' and holes', whose masses depend strongly on the functional and the U, and whose real carriers often hop as small polarons."}}, "run_times": {"this_property": ["r²SCAN+U single point with band energies, 3 runs (10 atoms, 6×6×6 k-mesh, spin-polarised): from 16 s (bands at 1 k-point) to 21 s (bands at 40 k-points) on 4 vCPUs (AMD EPYC), summing to 54 s.", "r²SCAN+U single point with band energies, 3 runs (10 atoms, 6×6×6 k-mesh, spin-polarised): from 19 s (bands at 240 k-points) to 24 s (bands at 320 k-points) on 16 vCPUs (AMD EPYC), summing to 65 s.", "BoltzTraP2, band interpolation and Boltzmann transport (10 atoms, 2 bands, 248 irreducible k-points): 5 s on 4 vCPUs (AMD EPYC).", "Together these used 21 vCPU-minutes."]}}